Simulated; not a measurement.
{"formula": "MoSeS", "space_group": "P6_3mc", "property": "point defect", "of": {"defect": "Se on S's site"}, "method": {"name": "HSE06 supercell at one k-point, with the atoms held where r²SCAN+rVV10 left them after a search in PBEsol, and corrected for its size", "program": "VASP 6.6.1, with our DFT code for the band gap and the permittivities, and pydefect 0.10.1 for the correction", "known_error": "This sort of defect wasn't checked systematically, but donors' levels deeper than 0.1 eV were 0.3 eV from measured ones on average, and anion vacancies' 0.5 eV."}, "notes": ["Charges from +2 to −2 were calculated, in a supercell of 54 atoms whose images lie 9.7 Å apart. There, at one mean-value k-point, away from Γ, VASP relaxed 13 defect structures with PBEsol, and then, with r²SCAN+rVV10, the best at each charge that the defect held. A relaxation stops, often at its first step in the second functional, once it is predicted to gain under 4 meV more in the first or 8 meV in the second, and that gain is counted. One that runs out of steps may have up to 50 meV left. The size correction (after Kumagai and Oba) uses a static permittivity of 6.4 to 15.8 by axis.", "VASP then ran HSE06 on one of the defect's structures and on the perfect cell, with the atoms held. Those are the states that were stable in r²SCAN or might become so, and the hybrid hasn't tested any other charge. The valence-band top is the perfect cell's highest level, moved by r²SCAN's step from its k-point to the true top, and the gap of 1.4 eV is HSE06's by our DFT code.", "An electron that might trap itself beside it wasn't sought. Only the nearest neighbours are listed, so longer bonds may be left out."], "caution": "The crystal's structure or ground state is in some doubt; see the notes after the results.", "structure": {"cell": {"a": 3.238, "c": 12.733}, "sites": [["Mo", "2b", "1/3", "2/3", 0], ["Se", "2b", "1/3", "2/3", 0.367], ["S", "2b", "1/3", "2/3", 0.6195]], "relaxed_in": "r²SCAN+rVV10", "starting_structure": "a calculated one from the Open Quantum Materials Database"}, "values": {"host_band_gap_eV": 1.36, "stable_charges": [0], "transition_levels": []}, "ground_state": {"method": "r²SCAN+rVV10", "program": "our DFT code", "energy_above_hull_meV_per_atom": 6, "magnetic_order": "none"}, "notes_on_the_results": {"notes": ["The defect is neutral at every Fermi level, with no level found in the gap. No positive state was found to be stable in the gap. No negative state was found to be stable in the gap.", "Counting from the valence-band top, the study from r²SCAN+rVV10's energies, in the same gap, has no level in the gap.", "At a charge of 0, it has 3 Mo at 2.53 Å, where S had 3 Mo at 2.41 Å.", "The remaining notes are on the crystal's structure and ground state.", "At its size, the gap in r²SCAN+rVV10 is typically 20 to 40% too narrow, by our tests, and can be under half the real one."]}, "run_times": {"this_property": ["Our DFT code, r²SCAN single point, 2 runs (6 atoms): 5 s (98 k-points) and 7 s (432 k-points) on 4 vCPUs (AMD EPYC).", "Our DFT code, r²SCAN single point with band energies, 4 runs (6 atoms): from 6 s (243 k-points, bands at 4 k-points) to 13 s (300 k-points, bands at 124 k-points) on 4 vCPUs (AMD EPYC), summing to 35 s.", "Our DFT code, HSE06 single point with band energies (6 atoms, 243 k-points, bands at 1 k-point): 30 s on 16 vCPUs (AMD EPYC).", "Our DFT code, HSE06 single point (6 atoms, 243 k-points): 23 s on 16 vCPUs (AMD EPYC).", "Our DFT code, r²SCAN DFPT Γ-point phonons, permittivity and Born charges with their ground state (6 atoms, 243 k-points, further k-points of its own for the field's response): 23 s on 16 vCPUs (AMD EPYC).", "pydefect, finite-size charge corrections, 12 runs: 2 to 3 s each on 4 vCPUs, summing to 27 s.", "Its runs, timed or not, include those on the perfect crystal, and the semilocal search for the defect's structures."]}}